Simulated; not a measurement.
{"formula": "ScInSn2", "space_group": "P4/mmm", "property": "optical response and colour of a metal", "method": {"name": "r²SCAN", "program": "dft", "known_error": "In our tests on 21 metals, its reflectance near 633 nm missed the measured one by 4 percentage points in the median, but by 19 to 28 in copper, TiN and AuAl₂, and in an earlier test by 38 in VN."}, "notes": ["The spectrum is that of independent particles, without local fields or spin–orbit coupling. The free electrons' damping isn't calculated, but taken as 0.1 eV. The transitions between bands are smeared by 0.1 eV, and their lifetimes, which would smooth peaks and dips, are left out.", "A reflectance is a flat surface's at normal incidence, and the colour is that of its mirror reflection in daylight. They and ε are means over polarisations. The film is free-standing and has that mean ε, and the sunlight is AM1.5G. The sphere is far smaller than the wavelength, and a value for a range is a mean over photon energy.", "The lowest plasmon is taken as the first energy at which ε₁ rises through zero with an ε₂ under 2, or under 5 if that zero is sharp. The strongest peak of energy loss can lie far higher. Over 8 eV ε₁ often grazes zero, so the plasmon can be many eV wide, and another zero could have counted. Its energy hasn't been tested against measurement.", "The remaining notes are on the crystal's structure and ground state.", "r²SCAN puts grey tin, the reference for Sn, about 0.1 eV per atom too far below white tin, the metal (against the real difference in Mehl et al., arXiv:2010.07168). So a metal's formation energy can be about 0.1 eV too high for each Sn atom, as our fit to measured intermetallics also finds, with a wide scatter. That changes its energy above the hull only where elemental Sn is a competing phase."], "structure": {"cell": {"a": 4.659, "c": 4.382}, "sites": [["Sc", "1a", 0, 0, 0], ["In", "1c", 0.5, 0.5, 0], ["Sn", "2e", 0, 0.5, 0.5]], "relaxed_in": "r²SCAN", "starting_structure": "a calculated one from the Alexandria database"}, "values": {"unscreened_plasma_energy_of_free_electrons_eV": 6.87, "least_unscreened_plasma_energy_over_polarisations_eV": 6.7, "polarisation_of_plasmon_and_onset": "none, as they are those of the mean ε", "lowest_plasmon_eV": 13.36, "interband_onset_eV": null, "reflectance_percent": {"450 nm": 64, "550 nm": 68, "633 nm": 70, "650 nm": 71}, "permittivity_at_633_nm": {"ε1": -15, "ε2": 25}, "interband_ε2": {"0.5 eV": 85, "0.75 eV": 59, "1 eV": 44, "1.25 eV": 42, "1.5 eV": 36, "2 eV": 24, "3 eV": 16, "5 eV": 7.2}, "plasmonic_quality_−ε1/ε2_at_633_nm": 0.59, "colour_CIELAB": {"L*": 86, "a*": 0, "b*": 3, "C*": 3}, "sunlight_absorbed_by_an_opaque_piece_percent": 27, "daylight_through_a_10_nm_film_percent": 17, "width_of_hyperbolic_range_eV": 0.0, "absorption_of_a_small_sphere_in_water_um2_per_um3": {"400 to 700 nm": 12, "700 to 1350 nm": 2.9}, "mean_interband_ε2_from_800_to_2500_nm": 50}, "ground_state": {"method": "r²SCAN", "program": "dft", "energy_above_hull_meV_per_atom": 83, "magnetic_order": "none"}, "notes_on_the_results": {"notes": ["The free electrons' plasma energy is 6.87 eV (7.0 across c and 6.7 along c). With the transitions between bands, the lowest plasmon lies at 13.36 eV, where the mean ε₁ rises through zero and ε₂, with the free electrons' part, is 0.14.", "The mean ε₂ of the transitions between bands is already over 1 at 0.3 eV, the lowest energy that is looked at, so no onset is given. A clear window, in which it stays under 1 just above the plasmon, is looked for only where the plasmon lies under 5 eV.", "At 633 nm, depending on the polarisation, it reflects 72% across c and 67% along c, a contrast of 5 points.", "The absorption of a small sphere of it in water has no strong, clear peak between 0.5 and 5 eV, but rises to 51 μm² per μm³ by 5 eV. The sphere's plasmon needs ε₁ near −3.5 and a small ε₂."]}, "run_times": {"this_property": ["r²SCAN single point with independent-particle optics (4 atoms, 600 k-points, 150-point k-mesh for the optics, 60 bands, k·p interpolation between the k-points): 43 s on 4 vCPUs (Intel Xeon)."]}}